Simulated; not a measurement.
{"formula": "Gd3NiAlS7", "space_group": "P6_3", "property": "phonon spectrum", "method": {"name": "harmonic phonons by finite displacements in r²SCAN", "program": "The DFT code for the forces and phonopy 4.13 for the interpolation, with our own scripts for the force constants and sums", "known_error": "In our tests of r²SCAN on magnetic insulators, mostly with a U, the highest optical frequency at Γ, without any longitudinal shift, was typically 1% from the measured one and at worst 35% (17 crystals), and the entropy, which lacks the spins' part, up to 22% too low (4)."}, "notes": ["The force constants are from frozen waves at 8 distinct wavevectors, on a superlattice that is at least 12 Å across.", "Its magnetic state has less symmetry than its space group, as has any distortion that comes with it, which can split modes, and where it makes two kinds of one named point, the softer is listed.", "The LO–TO splitting is from Born charges and ε∞ found by perturbation theory with PBEsol+U, on the crystal as relaxed in PBEsol+U, with a U of 6.2 eV on Ni, so the longitudinal modes and the highest frequency are less sure than the rest.", "The optical frequencies at Γ are without the shift of the longitudinal modes.", "The sums over the modes are given whether or not the crystal survives to each temperature, and leave out anharmonicity, thermal expansion and the spins' part.", "An instability between the calculated wavevectors could be missed, as could a weak one to a uniform strain.", "The Debye temperature is that of a Debye spectrum with the same mean frequency, and can lie far from the usual one, which rests on the sound waves.", "The dispersion's lines are in the reciprocal axes of the conventional cell, and run from Γ up to the wave that doubles the primitive cell. A point with * is interpolated, which is least sure for the lowest branches, and can make a real mode imaginary. At ζ = 0 the longitudinal modes have their shift for that direction. The moments make some equivalent directions unlike. Each line is only one of those, and its indices don't say which.", "The remaining notes are on the crystal's structure and ground state.", "r²SCAN can choose the wrong magnetic order, or give one to a crystal that really has none."], "caution": "The crystal's structure or ground state is in some doubt; see the notes after the results.", "structure": {"cell": {"a": 9.657, "c": 6.162}, "sites": [["Gd", "6c", 0.1553, 0.3765, 0], ["Ni", "2a", 0, 0, 0.3317], ["Al", "2b", "1/3", "2/3", 0.4248], ["S", "2b", "1/3", "2/3", 0.7862], ["S", "6c", 0.0912, 0.5686, 0.274], ["S", "6c", 0.0988, 0.2296, 0.5916]], "relaxed_in": "r²SCAN", "starting_structure": "a calculated one from the Open Quantum Materials Database"}, "values": {"has_imaginary_modes": false, "highest_frequency_cm-1": 494, "optical_frequencies_at_gamma_cm-1": [46, 70, 70, 71, 79, 79, 88, 88, 92, 96, 96, 96, 98, 98, 122, 122, 127, 141, 141, 143, 143, 149, 149, 156, 160, 163, 177, 186, 192, 192, 199, 199, 200, 202, 202, 210, 211, 211, 228, 228, 231, 231, 232, 241, 242, 244, 244, 245, 257, 257, 257, 267, 269, 269, 273, 288, 290, 290, 295, 295, 299, 363, 365, 441, 441, 456, 456, 478, 483], "highest_longitudinal_frequency_at_gamma_cm-1": 493, "frequencies_at_zone_boundary_cm-1": {"M": [41, 43, 49, 52, 70, 70, 73, 75, 78, 79, 86, 91, 91, 93, 95, 98, 104, 105, 125, 130, 140, 140, 142, 145, 146, 152, 160, 163, 173, 179, 186, 186, 192, 193, 196, 200, 201, 205, 214, 214, 223, 225, 229, 232, 233, 235, 239, 241, 243, 246, 247, 253, 255, 263, 265, 273, 273, 286, 290, 290, 297, 297, 300, 301, 364, 364, 441, 452, 456, 459, 480, 481], "L": [54, 54, 63, 63, 68, 68, 71, 71, 79, 79, 88, 88, 95, 95, 104, 104, 112, 112, 126, 126, 131, 131, 134, 134, 149, 149, 152, 152, 182, 182, 194, 194, 197, 197, 202, 202, 211, 211, 214, 214, 219, 219, 225, 225, 226, 226, 237, 237, 243, 243, 250, 250, 257, 257, 266, 266, 271, 271, 289, 289, 293, 293, 305, 305, 370, 370, 448, 448, 449, 449, 491, 491], "A": [55, 55, 59, 59, 62, 62, 67, 67, 70, 70, 95, 95, 102, 102, 106, 106, 117, 117, 125, 125, 129, 129, 136, 136, 148, 148, 151, 151, 178, 178, 196, 196, 196, 196, 203, 203, 211, 211, 213, 213, 216, 216, 225, 225, 232, 232, 242, 242, 246, 246, 247, 247, 254, 254, 265, 265, 275, 275, 287, 287, 293, 293, 303, 303, 370, 370, 448, 448, 449, 449, 493, 493]}, "dispersion_cm-1": {"(ζ, 0, 0)": {"ζ = 0": [0, 0, 0, 46, 70, 70, 71, 79, 79, 88, 88, 92, 96, 96, 98, 98, 98, 122, 123, 127, 141, 141, 143, 149, 149, 156, 156, 160, 163, 177, 186, 192, 192, 199, 200, 200, 202, 202, 210, 211, 222, 228, 231, 231, 232, 240, 241, 244, 244, 244, 245, 257, 257, 257, 267, 269, 273, 288, 290, 290, 292, 295, 299, 301, 363, 365, 441, 454, 456, 456, 478, 483], "ζ = 1/4*": [26, 27, 40, 52, 68, 70, 71, 74, 76, 86, 88, 91, 93, 95, 96, 98, 99, 119, 124, 127, 140, 142, 143, 147, 150, 151, 159, 161, 167, 179, 186, 189, 192, 195, 198, 200, 201, 205, 212, 213, 222, 227, 230, 232, 234, 237, 240, 241, 244, 246, 247, 253, 257, 261, 265, 271, 274, 287, 289, 290, 295, 296, 299, 301, 363, 365, 441, 452, 456, 458, 479, 482], "ζ = 1/2": [41, 43, 49, 52, 70, 70, 73, 75, 78, 79, 86, 91, 91, 93, 95, 98, 104, 105, 125, 130, 140, 140, 142, 145, 146, 152, 160, 163, 173, 179, 186, 186, 192, 193, 196, 200, 201, 205, 214, 214, 223, 225, 229, 232, 233, 235, 239, 241, 243, 246, 247, 253, 255, 263, 265, 273, 273, 286, 290, 290, 297, 297, 300, 301, 364, 364, 441, 452, 456, 459, 480, 481]}, "(ζ, ζ, 0)": {"ζ = 0": [0, 0, 0, 46, 70, 70, 71, 79, 79, 88, 88, 92, 96, 96, 98, 98, 98, 122, 123, 127, 141, 141, 143, 149, 149, 156, 156, 160, 163, 177, 186, 192, 192, 199, 200, 200, 202, 202, 210, 211, 222, 228, 231, 231, 232, 240, 241, 244, 244, 244, 245, 257, 257, 257, 267, 269, 273, 288, 290, 290, 292, 295, 299, 301, 363, 365, 441, 454, 456, 456, 478, 483], "ζ = 1/3*": [43, 53, 53, 54, 63, 63, 75, 75, 81, 83, 83, 86, 95, 96, 96, 98, 106, 107, 117, 137, 137, 139, 141, 141, 151, 151, 159, 164, 176, 176, 187, 187, 191, 196, 196, 197, 202, 202, 217, 217, 222, 230, 230, 230, 232, 238, 239, 239, 243, 243, 243, 254, 259, 259, 267, 273, 273, 285, 289, 295, 295, 299, 299, 299, 364, 364, 442, 454, 454, 459, 480, 480], "ζ = 1/2": [41, 43, 49, 52, 70, 70, 73, 75, 78, 79, 86, 91, 91, 93, 95, 98, 104, 105, 125, 130, 140, 140, 142, 145, 146, 152, 160, 163, 173, 179, 186, 186, 192, 193, 196, 200, 201, 205, 214, 214, 223, 225, 229, 232, 233, 235, 239, 241, 243, 246, 247, 253, 255, 263, 265, 273, 273, 286, 290, 290, 297, 297, 300, 301, 364, 364, 441, 452, 456, 459, 480, 481]}, "(0, 0, ζ)": {"ζ = 0": [0, 0, 0, 46, 70, 70, 71, 79, 79, 88, 88, 92, 96, 96, 97, 98, 98, 122, 122, 127, 141, 141, 143, 143, 149, 149, 157, 160, 168, 177, 192, 192, 194, 199, 199, 202, 202, 210, 211, 211, 226, 228, 228, 231, 231, 241, 241, 242, 244, 244, 245, 257, 257, 257, 269, 269, 272, 273, 290, 290, 295, 295, 299, 300, 364, 365, 441, 441, 456, 456, 483, 493], "ζ = 1/4*": [34, 36, 51, 61, 64, 67, 69, 70, 72, 80, 81, 91, 99, 101, 101, 102, 109, 123, 124, 125, 134, 139, 143, 146, 146, 147, 151, 155, 174, 178, 192, 193, 195, 196, 198, 205, 206, 208, 211, 220, 222, 223, 227, 228, 229, 234, 239, 240, 241, 247, 250, 254, 254, 259, 262, 270, 272, 275, 286, 291, 296, 297, 299, 300, 368, 368, 443, 444, 453, 454, 487, 494], "ζ = 1/2": [55, 55, 59, 59, 62, 62, 67, 67, 70, 70, 95, 95, 102, 102, 106, 106, 117, 117, 125, 125, 129, 129, 136, 136, 148, 148, 151, 151, 178, 178, 196, 196, 196, 196, 203, 203, 211, 211, 213, 213, 216, 216, 225, 225, 232, 232, 242, 242, 246, 246, 247, 247, 254, 254, 265, 265, 275, 275, 287, 287, 293, 293, 303, 303, 370, 370, 448, 448, 449, 449, 493, 493]}}, "density_of_states": {"bin_width_cm-1": 25, "percent_of_modes": [0, 2, 9, 10, 5, 9, 4, 9, 11, 12, 9, 7, 2, 0, 3, 0, 0, 3, 3, 3]}, "mean_frequency_cm-1": 207, "mean_frequency_by_element_cm-1": {"Gd": 101, "Ni": 151, "Al": 343, "S": 241}, "debye_temperature_of_the_mean_frequency_K": 397, "widest_gap_cm-1": 71, "branch_groups": [{"branches": 64, "range_cm-1": [0, 305], "kinetic_energy_percent": {"S": 59, "Gd": 28}}, {"branches": 2, "range_cm-1": [363, 370], "kinetic_energy_percent": {"S": 99}}, {"branches": 4, "range_cm-1": [441, 459], "kinetic_energy_percent": {"Al": 57, "S": 43}}, {"branches": 2, "range_cm-1": [478, 494], "kinetic_energy_percent": {"Al": 62, "S": 38}}], "zero_point_energy_meV_per_atom": 38.5, "vibrational_free_energy_meV_per_atom": {"50 K": 38, "100 K": 35, "200 K": 18, "298 K": -8, "600 K": -131, "1000 K": -352}, "vibrational_entropy_J_per_K_mol_atoms": {"50 K": 3.1, "100 K": 9.6, "200 K": 21.5, "298 K": 30.1, "600 K": 46.7, "1000 K": 59.2}, "isochoric_heat_capacity_J_per_K_mol_atoms": {"50 K": 5.9, "100 K": 13.5, "200 K": 20.3, "298 K": 22.6, "600 K": 24.3, "1000 K": 24.7}, "isochoric_specific_heat_at_298_K_J_per_g_K": 0.347, "mean_on_site_force_constant_N_per_m": {"Gd": 119, "Ni": 88, "Al": 222, "S": 123}, "rms_displacement_along_one_axis_at_298_K_Å": {"Gd": 0.09, "Ni": 0.091, "Al": 0.088, "S": 0.09}, "rms_displacement_along_one_axis_at_0_K_Å": {"Gd": 0.036, "Ni": 0.046, "Al": 0.05, "S": 0.051}, "rms_displacement_by_axis_at_298_K_Å": {"Gd": {"c": 0.091, "perpendicular to c": 0.09}, "Ni": {"c": 0.093, "perpendicular to c": 0.091}, "Al": {"c": 0.077, "perpendicular to c": 0.092}, "S": {"c": 0.088, "perpendicular to c": 0.09}}}, "ground_state": {"method": "r²SCAN", "program": "dft", "energy_above_hull_meV_per_atom": 0, "magnetic_order": "antiferromagnetic"}, "notes_on_the_results": {"notes": ["The zone's boundary is listed only where a wave doubles the cell. The softest mode there has 79% of its kinetic energy on Gd and 18% on S, and moves the atoms mostly perpendicular to c. Gd moves furthest.", "The forces are those of its calculated antiferromagnetic order at 0 K.", "The remaining notes are on the crystal's structure and ground state.", "Without a U, the gap in r²SCAN of a compound with moments on an open d shell can be several times too narrow."]}, "run_times": {"this_property": ["r²SCAN single point, 325 runs (spin-polarised): from 46 s (48 atoms, 32 k-points) to 5.7 min (96 atoms, 16 k-points) on 16 vCPUs, summing to 14 h.", "PBEsol+U single point, 2 runs (48 atoms, spin-polarised): 21 s (12 k-points) and 95 s (48 k-points) on 16 vCPUs (AMD EPYC).", "PBEsol+U relaxation (48 atoms, 12 k-points, spin-polarised, 6 steps): 46 s on 16 vCPUs (AMD EPYC).", "PBEsol+U single point with band energies, 3 runs (48 atoms, 48 k-points, spin-polarised): from 83 s (bands at 9 k-points) to 2.8 min (bands at 45 k-points) on 16 vCPUs (AMD EPYC), summing to 6.7 min.", "PBEsol+U DFPT permittivity and Born charges with their ground state (48 atoms, 18 k-points, further k-points of its own for the field's response, spin-polarised): 5.3 min on 16 vCPUs (AMD EPYC).", "phonopy, phonon spectrum and thermal properties from given force constants (24 atoms): 7 s on 4 vCPUs (AMD EPYC).", "phonopy, phonon density of states from given force constants (24 atoms): 4 s on 4 vCPUs (AMD EPYC).", "phonopy, phonon dispersion from given force constants (24 atoms): 2 s on 4 vCPUs (AMD EPYC).", "Together these used 221 vCPU-hours."]}}